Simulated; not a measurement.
{"formula": "EuYSi4N7", "space_group": "P6_3mc", "property": "orbital make-up of the electronic states", "method": {"name": "r²SCAN, with Löwdin's projections of the states", "program": "our DFT code", "known_error": "In our tests on 61 crystals, our DFT code and VASP agreed within 0.05 eV on a centre and 1 point on a share nine times in ten, but another choice of orbitals often changes a share by 10 to 60% of itself, and typically moves a centre by 0.1 eV, or by 0.3 for an early metal's d and 0.7 for a metal's p."}, "notes": ["Our DFT code projects the states on free atoms' orbitals, made orthogonal by Löwdin's method, and our own script averages over energy, so counts and shares are approximate.", "A shell's centre is the mean energy of the middle 80% of its filled states, over all its element's atoms, and its marks are the means around their 10% and 90% points. Its count includes its share of the bonds, so a formally empty shell has one too.", "What a shell has below the lowest energy that is counted, as in the 2s bands of N, O and F, is left out, so its count can be short.", "Energies are from the valence-band top, and states are counted down to −12 eV. A shell may have gaps between its marks, so its centre is a mean and needn't be a level. Weight in a distant band can pull a mark far out, and the centre too.", "The shares of the highest filled and the lowest empty state are means over any states that are degenerate with them. Those within 0.3 eV can differ, since a flatter band nearby can outweigh that state.", "The rest of the states lies in shells that aren't named, such as most elements' outer s, or in no orbital, as between the atoms. Most metals' empty p shells aren't projected on, so their neighbours' counts and shares take in part of that weight.", "The d shells of Eu and Y are wide enough to take in part of the neighbours' states, so their weight in the filled states can be too high.", "These states are calculated without spin–orbit coupling, which would split Eu 4f.", "The remaining notes are on the crystal's structure and ground state.", "r²SCAN can make the volume of a compound of divalent Eu 5% too small.", "r²SCAN puts europium's filled 4f states too high, so the real gap may be much wider than r²SCAN's.", "r²SCAN can choose the wrong magnetic order, or give one to a crystal that really has none."], "caution": "The crystal's structure or ground state is in some doubt; see the notes after the results.", "values": {"filled_shells": {"Eu 5d": {"electrons_per_atom": 0.9, "centre_eV": -4.65, "lower_mark_eV": -7.8, "upper_mark_eV": -3.0}, "Eu 4f": {"electrons_per_atom": 7.0, "centre_eV": -0.15, "lower_mark_eV": -0.2, "upper_mark_eV": -0.1}, "Y 4d": {"electrons_per_atom": 1.3, "centre_eV": -5.52, "lower_mark_eV": -8.7, "upper_mark_eV": -3.5}, "Si 3p": {"electrons_per_atom": 1.1, "centre_eV": -7.4, "lower_mark_eV": -10.0, "upper_mark_eV": -5.2}, "N 2p": {"electrons_per_atom": 4.4, "centre_eV": -5.72, "lower_mark_eV": -9.4, "upper_mark_eV": -3.4}}, "shares_within_0.3_eV_of_the_valence_band_top_percent": {"Eu 4f": 98, "N 2p": 1}, "shares_within_0.3_eV_of_the_conduction_band_bottom_percent": {"Eu 5d": 29, "Si 3p": 22, "Y 4d": 8, "N 2p": 5, "Eu 4f": 2, "the rest": 34}, "shares_of_the_highest_filled_state_percent": {"Eu 4f": 94, "N 2p": 6}, "shares_of_the_lowest_empty_state_percent": {"Eu 5d": 46, "Si 3p": 24, "Eu 4f": 3, "Y 4d": 3, "N 2p": 3, "the rest": 21}, "other_spins_edge_below_the_valence_band_top_eV": 2.44, "other_spins_edge_above_the_conduction_band_bottom_eV": 0.12, "top_and_bottom_have_opposite_spins": false}, "structure": {"cell": {"a": 6.009, "c": 9.809}, "sites": [["Eu", "2b", "1/3", "2/3", 0], ["Y", "2b", "1/3", "2/3", 0.3672], ["Si", "2a", 0, 0, 0.4431], ["Si", "6c", 0.1736, 0.8264, 0.6764], ["N", "2a", 0, 0, 0.2526], ["N", "6c", 0.1527, 0.8473, 0.5037], ["N", "6c", 0.4886, 0.5114, 0.7276]], "relaxed_in": "r²SCAN", "starting_structure": "a calculated one from the Materials Project"}, "ground_state": {"method": "r²SCAN", "program": "our DFT code", "energy_above_hull_meV_per_atom": 6, "magnetic_order": "ferromagnetic", "kind_of_order_is_decided_in_this_method": false}, "notes_on_the_results": {"notes": ["The remaining notes are on the crystal's structure and ground state.", "The magnetic order is undecided, since the lowest states are too close to rank with confidence.", "The gap depends on the order: in r²SCAN and on the same k-points, another state, with opposed spins and no net moment, has a gap that is 0.07 eV wider."]}, "run_times": {"this_property": ["Our DFT code, r²SCAN single point with density of states (26 atoms, 108 k-points, 726-point k-mesh for the density of states, spin-polarised): 99 s on 16 vCPUs (AMD EPYC)."]}}